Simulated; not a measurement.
{"formula": "Ag5SbS4", "space_group": "Cmc2_1", "property": "point defect", "of": {"defect": "interstitial Ag"}, "method": {"name": "r²SCAN supercell at one k-point, searched from several starting structures in PBEsol, corrected for its size, and set against HSE06's band edges", "program": "VASP 6.6.1, with our DFT code for the band edges and the permittivity, and pydefect 0.10.1 for the correction"}, "notes": ["Charges from +3 to −1 were calculated, in a supercell of 60 atoms whose images lie 11.5 Å apart. There, at one mean-value k-point, away from Γ, VASP relaxed ten defect structures with PBEsol, and then, with r²SCAN, the best at each charge that the defect held. A relaxation stops, often at its first step in the second functional, once it is predicted to gain under 4 meV more in the first or 8 meV in the second, and that gain is counted. One that runs out of steps may have up to 50 meV left. The size correction (after Kumagai and Oba) uses a static permittivity taken as 15.2 to 19.0 by axis. In our DFT code's perturbation theory with r²SCAN a polar vibration is too near zero in frequency to fix the permittivity, and that vibration is taken as real and very soft.", "The band edges are HSE06's, by our DFT code, 1.6 eV apart. Aligned by the mean electrostatic potential, HSE06's valence-band top lies 0.45 eV below r²SCAN's, and its conduction-band bottom 0.11 eV above r²SCAN's, whose gap is 1.00 eV with the supercell's settings. These values leave out spin–orbit coupling, which narrows the ground state's gap by 0.03 eV. Unless it is said below, a deep level stays put while those edges move, so its depth changes by that edge's shift.", "Each charge's spin was chosen at a k-point that splits degenerate levels, and in PBEsol unless another came close there, so a higher one may be the true one. Only its likeliest places were calculated, so a lower one may have been missed. Only the nearest neighbours are listed, so longer bonds may be left out.", "The remaining notes are on the crystal's structure and ground state.", "r²SCAN puts Cu's and Ag's filled d levels too high, so such a compound's gap is typically 0.6 to 1.1 eV too narrow, and can close."], "caution": "Some of these results are doubtful; see the notes after them.", "values": {"stable_charges": null, "transition_levels": null, "formation_energy_with_fermi_level_at_valence_band_top_eV": null, "formation_energy_with_fermi_level_in_mid_gap_eV": null}, "structure": {"cell": {"a": 7.79, "b": 12.387, "c": 8.811}, "sites": [["Ag", "4a", 0, 0.1426, 0], ["Ag", "8b", 0.1927, 0.0592, 0.3485], ["Ag", "8b", 0.1845, 0.3776, 0.161], ["Sb", "4a", 0, 0.3267, 0.5645], ["S", "4a", 0, 0.0254, 0.6522], ["S", "4a", 0, 0.4843, 0.9713], ["S", "8b", 0.2318, 0.2659, 0.3974]], "relaxed_in": "r²SCAN", "starting_structure": "a measured one from the Crystallography Open Database"}, "ground_state": {"method": "r²SCAN", "program": "our DFT code", "energy_above_hull_meV_per_atom": 8, "magnetic_order": "none"}, "notes_on_the_results": {"notes": ["The defect's levels aren't settled, since at a charge of 0 the whole cell rearranged. Started from the same rearrangement, the perfect supercell gains nothing that matters in PBEsol, so the rearrangement is the defect's own, and reaches too far for this cell.", "The study goes on without counting those runs of the defect, so none of the numbers below is settled. As the Fermi level rises through the gap, the defect's charge goes from +1 to −1. (+1/−1) lies 1.32 eV above the valence-band top and 0.24 eV below the conduction-band bottom. It takes more than one electron at once, but there the charge 0 lies 0.00 eV higher, so near that a negative U isn't shown.", "At a charge of +1, it has 3 S at 2.42 to 2.94 Å, 1 Sb at 2.70 Å and 2 Ag at 2.89 to 2.93 Å, and 2 Ag atoms have moved 0.7 to 1.0 Å away from it. At a charge of −1, it has 2 S at 2.52 to 2.56 Å, 1 Sb at 2.65 Å and 4 Ag at 2.84 to 2.91 Å, and one Sb atom has moved 1.0 Å away from it.", "Formation energy, not settled: 0.91 eV with the Fermi level in mid-gap (0.13 eV at the valence-band top and 1.20 eV at the conduction-band bottom), under the conditions of growth that favour the defect most, with a chemical potential, counted from the element at 0 K, of 0.00 eV for Ag, in equilibrium with elemental Ag. Under the conditions that favour it least, it costs 0.17 eV more. These energies put the crystal 8 meV per atom above its competing phases of other formulas, which is within the functional's error, so it is taken as level with them, which narrows the chemical potentials' range or fixes them.", "At a charge of −1 the defect can capture a hole from the valence-band top, which frees 1.31 eV. Its luminescence isn't settled, since its levels aren't, so these numbers are only for information. The atoms then move, by 7.9 amu^½ Å in mass-weighted distance, and give 0.32 eV to phonons, so the emission peaks at 1.00 eV. Of that relaxation, 0.08 eV is the correction for the cell's size, mostly for the ions' polarisation beyond it. The motion and its forces are only those within the cell. By the forces that set off that motion, the phonons' mean energy is 18 meV, and so the Huang–Rhys factor is 18. That makes the band 0.18 eV wide at half its height in the cold, and 0.31 eV at 300 K. The two states' parabolas cross 0.79 eV up, which is the classical barrier to capture without light. Any error in HSE06's gap passes into these energies. This capture is at the level (0/−1), 1.31 eV above the valence-band top and 0.25 eV below the conduction-band bottom. That isn't among the levels above, since the state at a charge of 0 misses being stable by 0.00 eV where it comes nearest. In that state, with one unpaired electron and 46% of the atoms' spin on one Sb and one S, it has 2 S at 2.47 Å, 1 Sb at 2.73 Å and 4 Ag at 2.81 to 2.92 Å, and one Sb atom has moved 0.9 Å away from it.", "At a charge of +1, 0 and −1 at least one starting structure didn't settle, or rearranged the whole cell, and is left out. Where Ag has a partly filled d or f shell, its levels are less sure, since r²SCAN misplaces such a shell.", "These further numbers aren't settled. Another state at a charge of 0 isn't counted, since the whole cell rearranged. If it is counted, then by r²SCAN's own states, at +1, 0 and −1, the uncounted state at a charge of 0 misses being stable by 0.20 eV."], "on_the_method": {"known_error": "This sort of defect wasn't checked systematically, but donors' levels deeper than 0.1 eV were 0.4 eV from measured ones on average, and anion vacancies' 0.6 eV; formation energies were 0.5 eV off for Schottky and Frenkel pairs, nearly all in halides, and a like calculation of neutral oxygen vacancies was 0.8 eV off."}}, "run_times": {"this_property": ["Our DFT code, r²SCAN single point (20 atoms, 36 k-points): 21 s on 4 vCPUs (AMD EPYC).", "Our DFT code, HSE06 single point with band energies (20 atoms, 45 k-points, bands at 1 k-point): 5.5 min on 16 vCPUs (AMD EPYC).", "Our DFT code, r²SCAN single point with band energies (20 atoms, 48 k-points, bands at 4 k-points): 32 s on 4 vCPUs (AMD EPYC).", "Our DFT code, r²SCAN DFPT Γ-point phonons, permittivity and Born charges with their ground state (20 atoms, 60 k-points, further k-points of its own for the field's response): 5.0 min on 16 vCPUs (AMD EPYC).", "Our DFT code, r²SCAN DFPT Γ-point phonons with their ground state (20 atoms, 240 k-points): 7.7 min on 16 vCPUs (AMD EPYC).", "pydefect, finite-size charge corrections, 11 runs: 2 s each on 4 vCPUs, summing to 22 s.", "Its runs, timed or not, include those on the perfect crystal, and any on an element, but not those behind its hull of competing phases."]}}